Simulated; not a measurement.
{"formula": "V2O3F", "space_group": "Cmcm", "property": "magnetic ground state among collinear orders", "method": {"name": "r²SCAN+U (U = 1 eV on V)", "program": "dft", "known_error": "On oxides and halides with a U in our tests, it told rightly whether a magnet has a net moment or is an antiferromagnet in 158 of 184, missed measured ordered moments by 0.3 μB on average, and gave an order to 10 of 11 that really have none. Its competing phases and elements may have used one too. Put on one zero, their energies agreed within 0.13 meV per atom in nine of ten, but about one magnetic run in fifty ended in another state."}, "notes": ["The moments are spins alone, and a site's is that within a sphere whose radius is about 0.4 of its atom's shortest bond.", "A label such as V1 counts that element's sites, in the structure's order.", "In our tests on oxides, the gap in r²SCAN with a U missed measured ones by 0.5 eV on average, and was about as often too wide as too narrow."], "caution": "Some of these results are doubtful; see the notes after them.", "structure": {"cell": {"a": 6.281, "b": 7.183, "c": 5.753}, "sites": [["V", "4a", 0, 0, 0], ["V", "4c", 0, 0.435, 0.25], ["O", "4c", 0, 0.1946, 0.25], ["O", "8e", 0.3087, 0, 0], ["F", "4c", 0, 0.8103, 0.25]], "relaxed_in": "r²SCAN+U (U = 1 eV on V)", "starting_structure": "a calculated one from the Materials Project"}, "values": {"magnetic_order": "antiferromagnetic", "kind_of_order_is_decided_in_this_method": true, "net_moment_μB_per_formula_unit": 0.0, "site_moments_μB": {"V1": [1.45, -1.45], "V2": [0.79, -0.79], "O1": [0.05, -0.05], "O2": [0.04, -0.04, 0.0]}, "list_of_orders": [{"order": "parallel spins", "energy_meV_per_magnetic_atom": 0}, {"order": "the ground state's order (spins opposed in all of the V1–V1 pairs at 2.94 Å, none of the V2–V2 pairs at 3.05 Å, half of the V1–V2 pairs at 3.42 Å and half of the V1–V1 pairs at 4.69 Å)", "energy_meV_per_magnetic_atom": 6.4}, {"order": "spins opposed in all of the V1–V1 pairs at 2.94 Å, none of the V2–V2 pairs at 3.05 Å, half of the V1–V2 pairs at 3.42 Å and none of the V1–V1 pairs at 4.69 Å", "energy_meV_per_magnetic_atom": 7.9}]}, "ground_state": {"method": "r²SCAN+U", "program": "dft", "energy_above_hull_meV_per_atom": 0}, "notes_on_the_results": {"notes": ["By their coarse meshes of k-points, the list's energies can be several meV off.", "Spins are opposed in all of the V1–V1 pairs at 2.88 Å and in none of the V2–V2 pairs at 3.02 Å.", "This is the lowest state found from 13 collinear starts. The list's distances and energies, per V, are from rougher runs with fewer k-points, on the structure relaxed from parallel spins. With the two compared states relaxed and with the full k-points, this state lies 2.0 meV per V below parallel spins. The list leaves out further states, from +13.6 up.", "In its magnetic order, a distortion shifts atoms by up to 0.01 Å, which is averaged out in the structure that is given.", "The electrons with a U may settle in several states, and this is the lowest that a search found in this cell."]}}